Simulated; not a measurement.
{"fragment": "CH3C", "formula": "C2H3", "face": "NiAl(110)", "about": "Part of a network of reactions for the thermal atomic layer deposition of NiAl on itself. The slab was cut from the crystal at rev-vdW-DF2's lattice (a = 2.881 Å), and is 6.2 Å thick, with its lowest 50% of atoms held and Al and Ni outermost. In rev-vdW-DF2 it had the lowest surface energy of 8 endings of 5 low-index faces that aren't polar, each in its smallest cell, at chemical potentials midway between those of the film's equilibria with its two neighbouring solids. In rev-vdW-DF2's tests of this slab with Cl, CO and an adatom, a finer k-mesh than the energies' moved an energy of adsorption by up to 0.02 eV (1.2%), a wider cell (where the site was the same) by 0.01 eV (1.1%), and more held layers by 0.04 eV (2.9%), where the percentages are of those energies' mean size.", "method": "Plane-wave PAW DFT. rev-vdW-DF2 made the structures and vibrations, from starts that learned potentials proposed, and r²SCAN+rVV10, optB88-vdW and RPBE are single points on those structures. optB88-vdW is close kin to rev-vdW-DF2, so their agreement shows little, and RPBE has no dispersion, so it binds large fragments too weakly. A star marks what is adsorbed. Each fragment is alone in its cell on a clean face, where a film that grows is crowded and rough. Energies are electronic, with no zero-point energy unless they say so. The slab is Al32Ni32, with its lowest 32 atoms held, in a cell of 0.94 nm² by 22.5 Å, with a dipole correction. Its k-mesh is 2×2 shifted for structures and 3×3 for energies, which are extrapolated from a Gaussian smearing of 0.2 eV. Each energy had a search for lower electronic states. rev-vdW-DF2's also tested for a magnet, and the other methods have spin only where it found one. Free molecules and solids were relaxed in rev-vdW-DF2 too, in cells and meshes of their own, and each method has one cutoff for them and the slab. Atoms count as bonded within 1.22 times the sum of their covalent radii plus 0.1 Å, and hollows of different stacking aren't told apart. Wavenumbers are with the slab held still, so by the reduced mass the stretch of a bond to one of its atoms is too low, by up to about half where that atom is much the lighter.", "search": "The learned potential PET-MAD relaxed 40 starts, which were made by docking it at random sites. It then tried 16 changes to the lowest. Another learned potential relaxed 96 more starts. DFT relaxed 3 of the proposed structures.", "known_errors": ["Against 9 binding energies of H, O and small molecules on Ru, Rh and Ir, derived from measurements, the mean absolute error was 0.33 eV (29% of the mean size) in rev-vdW-DF2, 0.49 (43%) in r²SCAN+rVV10, 0.33 (29%) in optB88-vdW and 0.29 (25%) in RPBE. In rev-vdW-DF2, all of them were too strong. RPBE's error is mostly that of NH₃ and two alkanes, which it binds too weakly or not at all. In rev-vdW-DF2, 7 differences between them of over 0.2 eV (0.61 on average) were 25% off, and 100% had the right sign. So rev-vdW-DF2 missed our pass mark (0.2 eV and 25%, with differences under 50% off and 85% right in sign). Trends between faces are barely tested. No measured case had a halogen, a precursor or a large ligand, or was on Mo or a compound.", "A random 75 early fragments were searched again, about three times as hard and from another seed. In rev-vdW-DF2 that found a state over 0.1 eV lower (3% of a mean formation energy) in 6 of them, by at most 0.8 eV. The larger ones among them had had about 50 to 65 starts on PET-MAD, where later ones have 112."], "first_starts_that_became_something_else_on_PET-MAD": {"CH2C* + H*": 2}, "formation_energy_eV": {"reaction": "2 CH4(g) → CH3C* + 2.5 H2(g)", "rev-vdW-DF2": 2.1, "r²SCAN+rVV10": 2.25, "optB88-vdW": 2.09, "RPBE": 2.74, "range": "0.65 eV, 28% of their mean size (0.16 eV without RPBE)", "signs": "agree"}, "in_rev-vdW-DF2": {"bonded": "C to 2 Al and 2 Ni", "bonds_to_the_slab_Å": {"C1–Ni(s)": [1.95, 1.95], "C1–Al(s)": [2.14, 2.14]}, "own_bonds_Å": {"C1–C2": 1.54, "C2–H3": 1.1, "C2–H4": 1.1, "C2–H5": 1.1}, "bader_charge_e": -1.3, "bader_charges_e": {"C1": -1.33, "C2": 0.02, "H3": 0.01, "H4": 0.0, "H5": -0.0}, "work_function_eV": {"clean": 4.89, "with_it": 4.64}, "d_band_centre_of_the_bonded_atoms_when_clean_eV": -1.53, "largest_move_of_a_slab_atom_Å": 0.33, "wavenumbers_cm-1": "52 147 158 308 359 518 957 972 973 1340 1409 1415 2894 2953 2958", "poses_and_their_eV_above_it_on_the_structures_mesh": [["C to 2 Al and 2 Ni", 0.0], ["C to 2 Al and 2 Ni", 0.35], ["C to 2 Al and 1 Ni", 0.36]], "structure_Å": "C1 0.00 0.00 0.91; C2 -0.01 0.02 2.45; H3 0.73 0.73 2.84; H4 0.23 -0.97 2.87; H5 -0.99 0.31 2.85; Al(s) -1.59 1.13 0.02; Al(s) 1.59 -1.12 0.02; Ni(s) 0.99 1.41 0.00; Ni(s) -0.99 -1.40 -0.02"}, "run_times": ["a search for a fragment's poses with the learned potential PET-MAD (69 atoms): 142 s on 16 vCPUs (AMD EPYC).", "relaxations with a learned potential, and not DFT (69 atoms): 23 s on one shared H100.", "rev-vdW-DF2 relaxation of a slab, 4 runs (64 to 69 atoms): 23 to 94 s each on 16 vCPUs (AMD EPYC).", "rev-vdW-DF2 single point on a slab, with a search for lower electronic states, 3 runs (64 to 69 atoms): 11 to 153 s each on 16 vCPUs (AMD EPYC).", "r²SCAN+rVV10 single point on a slab, with a search for lower electronic states, 2 runs (64 to 69 atoms): 71 s each on 16 vCPUs (AMD EPYC).", "optB88-vdW single point on a slab, with a search for lower electronic states, 2 runs (64 to 69 atoms): 18 to 36 s each on 16 vCPUs (AMD EPYC).", "RPBE single point on a slab, with a search for lower electronic states, 2 runs (64 to 69 atoms): 17 to 21 s each on 16 vCPUs (AMD EPYC).", "rev-vdW-DF2 force constants of an adsorbate by finite differences in the DFT code (69 atoms): 230 s on 16 vCPUs (AMD EPYC)."]}